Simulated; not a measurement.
{"material": "amorphous Al₀.₅La₀.₅O₀.₉₁N₀.₃₉ on GaN", "family": "amorphous insulators on GaN and silicon carbide", "design": {"channel": "GaN", "host": "Al", "guest": "La", "share": 0.5, "nitrogen": 0.3}, "what": "one cell of amorphous Al₀.₅La₀.₅O₀.₉₁N₀.₃₉", "formula": "Al23La23N18O42", "method": "Quenched from the melt with the learned potential PET-MAD, which also gave the vibrations, and relaxed with its cell in r²SCAN (our DFT code). The gap with vibrations is from one snapshot, so its difference from the gap at rest is noisy. A gap is at Γ. It passes over one filled level for every 20 anions, and up to as many empty ones that are spread over fewer than ten atoms. The optical permittivity is from r²SCAN in VASP.", "check_against_measurements": {"summary": "Barriers for holes were compared with 18 photoemission values from three groups, mostly of simple oxides on GaN. A change of insulator within one group's values was 0.63 eV off, against 1.03 eV for predicting no change, but among the metal oxides alone it was hardly better than predicting no change. Barriers for electrons failed the same check (1.6 eV off, no better than no change), and oxynitrides, the interface's own dipole and the other properties are unchecked.", "properties": {"barrier for holes": {"bar": "missed, with an error in a change of 0.63 eV, where 0.5 was allowed and predicting no change gives 1.03", "least_change_taken_as_resolved": "0.65 eV"}}, "failed": {"barrier for electrons": "an error in a change of 1.63 eV, against a bar of 0.50 and 1.60 for predicting no change"}}, "known_limit": "Against 12 measured cases on GaN and SiC, ten of this method's conduction edges were within about 0.8 eV, as often high as low. MgO's was about 3 eV too low, and that of an oxide of Al and Ti 1.5 eV too high. So a change in the barrier for electrons between insulators was no better than predicting none.", "caveats": ["By our own rule, a cell is partly crystallised if its cations' strongest Bragg peak is over half a perfect crystal's. Glassy ones have 0.15 to 0.4 of it, and some lie between.", "The hybrid's gaps of these glasses can miss those of real films by about 2 eV either way. Silica's is 9.9 eV against a measured 8.9 (Afanas'ev and Stesmans, 2000), and MgO's barriers on GaN are 2.3 eV for holes and 0.1 for electrons, against a measured 1.2 and 2.8 (Supardan and colleagues, 2019)."], "quench_ps": 13.8, "partly_crystallised": false, "density_g_cm3": 4.647, "optical_permittivity_zz": 3.928, "gap_ev": {"r2scan": 2.235, "hse06": 2.988, "dielectric_dependent_pbe0": 3.756, "dielectric_dependent_pbe0_with_vibrations": 3.685}, "cations": {"Al": {"anions_around": 4.0, "median_bond_angstrom": 1.813}, "La": {"anions_around": 6.0, "median_bond_angstrom": 2.483}}, "largest_force_left_ev_angstrom": 0.034, "structure_from_learned_potential": {"lattice_angstrom": [[11.916, 0.0, 0.0], [0.0, 11.916, 0.0], [0.0, 0.0, 11.916]], "sites_fractional": [["La", 0.6211, 0.365, 0.7393], ["La", 0.2663, 0.3892, 0.7136], ["Al", 0.2061, 0.19, 0.4641], ["La", 0.491, 0.118, 0.3229], ["N", 0.077, 0.7436, 0.9605], ["La", 0.2511, 0.1047, 0.1553], ["La", 0.0159, 0.8791, 0.8333], ["Al", 0.8883, 0.4404, 0.1791], ["N", 0.4566, 0.7168, 0.2719], ["O", 0.0041, 0.1577, 0.992], ["O", 0.2279, 0.3076, 0.1818], ["La", 0.1978, 0.9152, 0.5246], ["N", 0.817, 0.4188, 0.785], ["La", 0.3925, 0.8505, 0.7666], ["N", 0.1192, 0.3115, 0.3956], ["O", 0.9555, 0.9472, 0.1288], ["O", 0.3283, 0.9304, 0.1948], ["O", 0.045, 0.8303, 0.6347], ["O", 0.0247, 0.519, 0.9821], ["Al", 0.0141, 0.0757, 0.366], ["La", 0.6122, 0.4016, 0.337], ["Al", 0.9804, 0.8573, 0.2449], ["N", 0.0898, 0.0887, 0.7797], ["N", 0.2647, 0.1233, 0.944], ["O", 0.4634, 0.2994, 0.3838], ["La", 0.9194, 0.3546, 0.9365], ["Al", 0.9149, 0.6453, 0.3396], ["Al", 0.9999, 0.2566, 0.4748], ["O", 0.5845, 0.5628, 0.4544], ["Al", 0.8706, 0.3873, 0.6382], ["Al", 0.122, 0.1823, 0.9048], ["N", 0.6667, 0.8189, 0.4935], ["N", 0.7064, 0.6094, 0.6659], ["N", 0.7354, 0.3825, 0.5457], ["N", 0.4975, 0.015, 0.7897], ["O", 0.9529, 0.5588, 0.2283], ["Al", 0.3738, 0.84, 0.3049], ["O", 0.6611, 0.6766, 0.8957], ["O", 0.8292, 0.1358, 0.1518], ["La", 0.6955, 0.0189, 0.8093], ["Al", 0.2315, 0.0353, 0.8134], ["O", 0.5241, 0.7265, 0.6865], ["O", 0.6659, 0.2024, 0.325], ["O", 0.2281, 0.8956, 0.8706], ["Al", 0.9688, 0.0951, 0.119], ["Al", 0.7177, 0.5372, 0.5272], ["O", 0.9334, 0.525, 0.6214], ["Al", 0.0489, 0.6186, 0.8724], ["O", 0.047, 0.6654, 0.4083], ["N", 0.2818, 0.5199, 0.5541], ["Al", 0.8035, 0.2172, 0.2721], ["O", 0.3237, 0.6166, 0.06], ["O", 0.1501, 0.5609, 0.7818], ["O", 0.8085, 0.4832, 0.0594], ["O", 0.0056, 0.3539, 0.1489], ["La", 0.4441, 0.132, 0.6334], ["Al", 0.8424, 0.5667, 0.7359], ["O", 0.0021, 0.9288, 0.3732], ["La", 0.1119, 0.6275, 0.603], ["O", 0.8803, 0.0421, 0.6359], ["N", 0.8987, 0.1778, 0.3853], ["La", 0.7484, 0.1779, 0.5278], ["La", 0.7359, 0.9585, 0.1226], ["La", 0.408, 0.666, 0.508], ["O", 0.0976, 0.7674, 0.2054], ["La", 0.4742, 0.1617, 0.9255], ["Al", 0.6638, 0.762, 0.6329], ["N", 0.0874, 0.1022, 0.5072], ["La", 0.1889, 0.4512, 0.0533], ["O", 0.6181, 0.9391, 0.2925], ["O", 0.284, 0.2608, 0.5675], ["O", 0.2877, 0.7697, 0.6203], ["Al", 0.1612, 0.6846, 0.3136], ["O", 0.6003, 0.3207, 0.9427], ["Al", 0.3917, 0.6031, 0.1948], ["Al", 0.0094, 0.1243, 0.6517], ["O", 0.7925, 0.3635, 0.2541], ["Al", 0.5926, 0.6251, 0.7746], ["N", 0.958, 0.2674, 0.6194], ["Al", 0.0921, 0.2809, 0.2459], ["O", 0.4296, 0.911, 0.426], ["N", 0.9067, 0.6704, 0.8268], ["O", 0.1315, 0.3306, 0.8956], ["La", 0.2955, 0.4068, 0.3904], ["O", 0.8144, 0.8538, 0.9597], ["O", 0.6288, 0.049, 0.9998], ["La", 0.6054, 0.49, 0.0087], ["O", 0.8011, 0.6019, 0.4208], ["O", 0.4248, 0.2779, 0.7613], ["O", 0.577, 0.0656, 0.4928], ["N", 0.0736, 0.1251, 0.2283], ["La", 0.2336, 0.7912, 0.0515], ["O", 0.4952, 0.4921, 0.1839], ["N", 0.7549, 0.846, 0.7227], ["Al", 0.779, 0.7599, 0.8493], ["O", 0.297, 0.1242, 0.3679], ["O", 0.2512, 0.5709, 0.2666], ["Al", 0.5788, 0.9272, 0.4387], ["O", 0.2942, 0.0053, 0.6776], ["O", 0.6492, 0.1774, 0.6999], ["N", 0.8545, 0.7674, 0.256], ["La", 0.8761, 0.8761, 0.5459], ["O", 0.5153, 0.5149, 0.8241], ["La", 0.6584, 0.7189, 0.3219], ["La", 0.916, 0.6823, 0.0654], ["O", 0.254, 0.779, 0.3812]]}, "structure_after_r2scan": {"lattice_angstrom": [[11.435, 0.103, -0.186], [0.103, 12.315, 0.345], [-0.186, 0.345, 12.041]], "sites_fractional": [["La", 0.6208, 0.3687, 0.7406], ["La", 0.2718, 0.4027, 0.7302], ["Al", 0.1988, 0.1893, 0.4925], ["La", 0.4625, 0.1427, 0.3291], ["N", 0.0832, 0.7379, 0.9587], ["La", 0.232, 0.0896, 0.1118], ["La", 0.0131, 0.8715, 0.8266], ["Al", 0.8996, 0.4354, 0.1877], ["N", 0.4509, 0.73, 0.2319], ["O", 0.0291, 0.1579, 0.0078], ["O", 0.2535, 0.2738, 0.1805], ["La", 0.2116, 0.9262, 0.5107], ["N", 0.827, 0.4145, 0.7806], ["La", 0.3958, 0.8583, 0.7667], ["N", 0.1187, 0.2958, 0.3946], ["O", 0.9542, 0.956, 0.1346], ["O", 0.3143, 0.9341, 0.1868], ["O", 0.0388, 0.8357, 0.6334], ["O", 0.0354, 0.5166, 0.9905], ["Al", 0.0104, 0.0686, 0.367], ["La", 0.6166, 0.4068, 0.3456], ["Al", 0.9838, 0.8554, 0.2453], ["N", 0.0739, 0.0908, 0.7847], ["N", 0.2717, 0.1315, 0.9223], ["O", 0.4554, 0.3074, 0.4073], ["La", 0.9149, 0.3598, 0.9447], ["Al", 0.9135, 0.6423, 0.3384], ["Al", 0.9861, 0.2426, 0.4624], ["O", 0.5711, 0.5725, 0.4483], ["Al", 0.8718, 0.3892, 0.6313], ["Al", 0.1188, 0.1879, 0.8915], ["N", 0.6719, 0.8225, 0.488], ["N", 0.705, 0.6095, 0.661], ["N", 0.7254, 0.3931, 0.5452], ["N", 0.5023, 0.0139, 0.785], ["O", 0.9514, 0.5546, 0.2359], ["Al", 0.3719, 0.8402, 0.2917], ["O", 0.6603, 0.6662, 0.8882], ["O", 0.8221, 0.144, 0.1467], ["La", 0.7067, 0.0115, 0.7966], ["Al", 0.226, 0.0377, 0.8116], ["O", 0.5241, 0.7342, 0.6822], ["O", 0.6429, 0.2152, 0.306], ["O", 0.2318, 0.9044, 0.8823], ["Al", 0.9664, 0.1002, 0.1276], ["Al", 0.7091, 0.5442, 0.5252], ["O", 0.9377, 0.5223, 0.6188], ["Al", 0.0578, 0.6152, 0.8796], ["O", 0.051, 0.6593, 0.4084], ["N", 0.2785, 0.5304, 0.5681], ["Al", 0.7902, 0.2126, 0.2669], ["O", 0.3206, 0.5918, 0.0638], ["O", 0.1601, 0.5645, 0.7906], ["O", 0.8109, 0.4794, 0.066], ["O", 0.0259, 0.3561, 0.1568], ["La", 0.4371, 0.1389, 0.6318], ["Al", 0.848, 0.5604, 0.7322], ["O", 0.0109, 0.9241, 0.3708], ["La", 0.1064, 0.6424, 0.6118], ["O", 0.8612, 0.0494, 0.6438], ["N", 0.88, 0.156, 0.3857], ["La", 0.7348, 0.1899, 0.5305], ["La", 0.7373, 0.9571, 0.1222], ["La", 0.4046, 0.6744, 0.5144], ["O", 0.0997, 0.7639, 0.2023], ["La", 0.4899, 0.1611, 0.9166], ["Al", 0.6695, 0.7629, 0.628], ["N", 0.0739, 0.0979, 0.5134], ["La", 0.2015, 0.4333, 0.0532], ["O", 0.6234, 0.9484, 0.284], ["O", 0.2642, 0.2738, 0.5888], ["O", 0.2857, 0.7802, 0.62], ["Al", 0.1665, 0.6827, 0.3163], ["O", 0.6067, 0.3295, 0.9459], ["Al", 0.3961, 0.599, 0.1967], ["Al", 0.9964, 0.1249, 0.6515], ["O", 0.8057, 0.3558, 0.2652], ["Al", 0.5879, 0.6234, 0.7665], ["N", 0.9422, 0.2636, 0.6024], ["Al", 0.1131, 0.2647, 0.2477], ["O", 0.433, 0.8985, 0.4114], ["N", 0.9115, 0.659, 0.8224], ["O", 0.1238, 0.3316, 0.8873], ["La", 0.2821, 0.4155, 0.422], ["O", 0.8217, 0.8351, 0.9552], ["O", 0.6489, 0.0483, 0.9817], ["La", 0.6033, 0.492, 0.0082], ["O", 0.7934, 0.5983, 0.4134], ["O", 0.4337, 0.2804, 0.7623], ["O", 0.5734, 0.0636, 0.4868], ["N", 0.0762, 0.1207, 0.2377], ["La", 0.246, 0.7795, 0.0512], ["O", 0.5126, 0.5004, 0.1921], ["N", 0.761, 0.8408, 0.7199], ["Al", 0.7817, 0.7492, 0.8457], ["O", 0.3122, 0.1047, 0.4504], ["O", 0.2651, 0.573, 0.2836], ["Al", 0.5818, 0.9348, 0.4268], ["O", 0.2842, 0.0075, 0.6794], ["O", 0.6467, 0.1848, 0.7013], ["N", 0.8547, 0.7665, 0.2502], ["La", 0.8725, 0.8994, 0.5396], ["O", 0.505, 0.5156, 0.8119], ["La", 0.65, 0.728, 0.3182], ["La", 0.9211, 0.6787, 0.0696], ["O", 0.259, 0.7766, 0.3778]]}, "run_times": ["r²SCAN and HSE06 on the channel's crystal in our DFT code (4 atoms): 11 s on 16 vCPUs (Intel Xeon).", "melt, quench and vibrations of the glass with PET-MAD, 6 runs (106 atoms): 1,598 to 2,016 s each on 4 vCPUs (AMD EPYC).", "r²SCAN relaxation of the glass in our DFT code, 6 runs (106 atoms): 234 to 486 s each on 16 vCPUs (AMD EPYC).", "levels of the glass in our DFT code, once with HSE06 and twice with dielectric-dependent PBE0, 6 runs (106 atoms): 245 to 659 s each on 16 vCPUs (AMD EPYC, Intel Xeon).", "melt and quench of the insulator on the channel with PET-MAD, 10 runs (291 atoms): 1,149 to 1,602 s each on 16 vCPUs (AMD EPYC).", "r²SCAN relaxation of the stack in our DFT code, 10 runs (381 atoms): 429 to 1,952 s each on 16 vCPUs (AMD EPYC, Intel Xeon)."]}